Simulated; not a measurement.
{"formula": "EuAu2Ge2", "space_group": "I4/mmm", "property": "relaxed structure and formation energy", "method": {"name": "r²SCAN", "program": "our DFT code", "known_error": "On alloys and other crystals with few anions or none in our tests, it missed measured formation enthalpies by 0.05 eV per atom and volumes by 1.5% on average. Its competing phases and elements may have used one too. Put on one zero, their energies agreed within 0.13 meV per atom in nine of ten, but about one magnetic run in fifty ended in another state."}, "notes": ["A learned potential took the relaxation's first steps, and DFT finished it. No distortion of lower symmetry was looked for, except any that an order of spins or orbitals brings, so the crystal may be unstable against one.", "The values with spin–orbit coupling rest on a further run, with no atom moved and the spins started along c. All the others leave it out. In our tests on six compounds, our DFT code and VASP differed by 0.01 eV per atom on average in the coupling's effect on the formation energy.", "The hull is built from a list of measured and predicted phases of these elements, in the same method. Most of those were relaxed by a learned potential and then loosely by DFT, which in a few left the potential's cell as it was.", "In our tests the cohesive energies of 22 transition metals missed by 0.4 eV per atom on average, and a compound carries its elements' errors in proportion.", "The states at the Fermi level are averaged over about 0.1 eV.", "The formation energy is relative to distorted bcc Eu (antiferromagnetic in r²SCAN), fcc Au and diamond Ge.", "r²SCAN puts Eu's filled 4f levels too high, which narrows the gap of a compound of divalent Eu or closes it, and its volume can be 5% too small.", "r²SCAN can choose the wrong magnetic order in a metal."], "structure": {"cell": {"a": 4.477, "c": 10.39}, "sites": [["Eu", "2a", 0, 0, 0], ["Au", "4d", 0, 0.5, 0.25], ["Ge", "4e", 0, 0, 0.3817]], "relaxed_in": "r²SCAN", "before_relaxation": {"source": "a calculated one from the Materials Project", "space_group": "I4/mmm", "cell": {"a": 4.479, "c": 10.394}, "sites": [["Eu", "2a", 0, 0, 0], ["Au", "4d", 0, 0.5, 0.25], ["Ge", "4e", 0, 0, 0.3816]]}}, "values": {"formation_energy_eV_per_atom": -0.538, "energy_above_hull_meV_per_atom": 0, "cohesive_energy_eV_per_atom": 3.9, "band_gap_eV": 0.0, "states_at_fermi_level_per_eV_per_atom": 0.44, "unenhanced_sommerfeld_coefficient_mJ_per_K2_per_mol_of_atoms": 1.04, "density_g_per_cm3": 11.02, "volume_Å3_per_atom": 20.82, "magnetic_order": "antiferromagnetic", "kind_of_order_is_decided_in_this_method": true, "net_moment_μB_per_formula_unit": 0.0, "formation_energy_with_spin_orbit_eV_per_atom": -0.549, "band_gap_with_spin_orbit_eV": 0.0, "states_at_fermi_level_with_spin_orbit_per_eV_per_atom": 0.55, "dimensions_of_bonding": 3, "is_polar": false, "nearest_neighbours_Å": {"Ge–Ge": 2.46, "Au–Ge": 2.62, "Eu–Ge": 3.4}, "neighbours": {"Eu": "8 Ge at 3.40 Å and 8 Au at 3.43 Å [2 more Ge at 3.97 Å]", "Au": "4 Ge at 2.62 Å, 4 Au at 3.17 Å and 4 Eu at 3.43 Å", "Ge": "1 Ge at 2.46 Å, 4 Au at 2.62 Å and 4 Eu at 3.40 Å [1 more Eu at 3.97 Å]"}, "lowest_mixture_of_other_formulas": [{"formula": "Eu3Au9Ge2", "space_group": "Pnnm", "share_of_atoms": 0.467, "formation_energy_eV_per_atom": -0.599, "structure_is_by_analogy": true}, {"formula": "EuAuGe", "space_group": "Imm2", "share_of_atoms": 0.3, "formation_energy_eV_per_atom": -0.81, "structure_is_from": "the Materials Project"}, {"formula": "Ge", "share_of_atoms": 0.233}], "energy_above_that_mixture_meV_per_atom": -15}, "notes_on_the_results": {"notes": ["Another structure of this formula, one from OQMD in space group P2_1/m, lies 5 meV per atom above the crystal, which counts as a tie, and has nearly the same volume.", "The relaxed crystal is itself among the listed phases, one from the Materials Project, and the Materials Project or the COD lists a sample in its space group."]}, "run_times": {"relaxation_and_ground_state": ["Our DFT code, r²SCAN single point, 7 runs (spin-polarised): from 6 s (5 atoms, 75 k-points) to 27 s (10 atoms, 216 k-points, light settings) on 4 vCPUs (AMD EPYC), summing to 1.9 min.", "Our DFT code, r²SCAN single point, 2 runs (10 atoms, spin-polarised): 22 s (512 k-points) and 43 s (256 k-points, light settings) on 16 vCPUs (AMD EPYC).", "Our DFT code, r²SCAN relaxation (5 atoms, 400 k-points, spin-polarised, 6 steps): 20 s on 4 vCPUs (AMD EPYC).", "Our DFT code, r²SCAN relaxation, 2 runs (spin-polarised, 5 steps): 10 s (5 atoms, 1,024 k-points) and 39 s (10 atoms, 512 k-points) on 16 vCPUs (AMD EPYC).", "Our DFT code, r²SCAN single point with band energies (10 atoms, 512 k-points, bands at 315 k-points, spin-polarised): 36 s on 16 vCPUs (AMD EPYC).", "Our DFT code, r²SCAN single point with density of states (10 atoms, 120 k-points, 960-point k-mesh for the density of states, spin-polarised): 26 s on 16 vCPUs (AMD EPYC).", "Our DFT code, r²SCAN+SOC single point with density of states (10 atoms, 120 k-points, 960-point k-mesh for the density of states): 12 min on 16 vCPUs (Intel Xeon).", "Together these used 4.3 vCPU-hours."]}}